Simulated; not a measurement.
{"formula": "Ag2PdP2O7", "space_group": "C2/c", "property": "band gap", "method": {"name": "HSE06, without phonons or spin–orbit coupling, but for the values that name the coupling", "program": "dft", "known_error": "We have no test on such crystals, and in our tests on nine compounds of Pd, Pt or Ir without moments, none an oxide, fluoride or chloride, HSE06 missed the measured gap by 0.3 eV on average, either way."}, "notes": ["If this gap lies between the filled and the empty d levels of Pd, excitations within that shell can absorb light far below it.", "HSE06's band edges were sought on its k-mesh, at points where the ground state's bands lie at or near their edges, and where its own levels pointed to a narrower gap. So a place that symmetry doesn't fix is usually taken from those bands, and is only rough.", "Coordinates of k are in the reciprocal axes of the conventional cell."], "structure": {"cell": {"a": 16.272, "b": 5.554, "c": 8.56, "beta": 120.67}, "sites": [["Ag", "8f", 0.2435, 0.2056, 0.291], ["Pd", "4a", 0, 0, 0], ["P", "8f", 0.1023, 0.3429, 0.849], ["O", "4e", 0, 0.5245, 0.25], ["O", "8f", 0.1061, 0.1908, 0.003], ["O", "8f", 0.1068, 0.1918, 0.7028], ["O", "8f", 0.1792, 0.4692, 0.424]], "relaxed_in": "r²SCAN", "starting_structure": "a measured one from the Crystallography Open Database"}, "values": {"band_gap_eV": 3.14, "gap_type": "indirect", "valence_top_at": "Γ", "conduction_bottom_at": "near k = (1, 0.41, 0)", "least_direct_gap_eV": 3.24, "least_direct_gap_at": "Γ", "band_gap_with_spin_orbit_eV": 3.12}, "ground_state": {"method": "r²SCAN", "program": "dft", "energy_above_hull_meV_per_atom": 0, "band_gap_eV": 1.56, "magnetic_order": "none"}, "notes_on_the_results": {"notes": ["The gap with spin–orbit coupling is HSE06's, less the 0.02 eV that the coupling takes from the gap in r²SCAN on this structure."]}, "run_times": {"this_property": ["HSE06 single point with band energies (24 atoms, 36 k-points, bands at 3 k-points): 38 s on 16 vCPUs (AMD EPYC).", "r²SCAN+SOC single point with band energies (24 atoms, 36 k-points, with a search for the band edges over many further k-points): 27 s on 16 vCPUs (AMD EPYC).", "Together these used 17 vCPU-minutes.", "Of these, the runs added for a study of the band edges with spin–orbit coupling (methods run: r²SCAN+SOC) used 7.2 vCPU-minutes.", "A calculation may also rest on runs that weren't added for it."]}}